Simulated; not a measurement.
{"formula": "RbK(NH2)2", "space_group": "Pm", "property": "effective masses", "method": {"name": "r²SCAN+rVV10 without spin–orbit coupling or phonons, as the bare bands' conductivity masses, averaged over each edge's carriers at 300 K", "program": "The DFT code and BoltzTraP2 26.3.1", "known_error": "In our tests against HSE06 with spin–orbit coupling, r²SCAN's mean masses were 8% off for the electrons of 12 semiconductors and 13% off for the holes of nine, which were mostly too light."}, "notes": ["The layers lie in the ab plane.", "A carrier's mass is the harmonic mean over directions.", "The distance to the next band is the least at one k-point, among the states within 0.1 eV of the edge.", "Coordinates of k are in the reciprocal axes of the conventional cell.", "The remaining notes are on the crystal's structure and ground state.", "The gap in r²SCAN+rVV10 is typically 20 to 30% too narrow, by our tests."], "values": {"electron_mass_mₑ": 0.44, "electron_masses_by_direction_mₑ": {"at 2° from a": 0.38, "at 2° from the normal to the ab plane": 0.44, "along b": 0.5}, "electron_mass_within_layers_mₑ": 0.43, "electron_density_of_states_mass_mₑ": 0.43, "effective_density_of_conduction_states_at_300_K_per_cm3": 7.1e+18, "conduction_bottom_at": "Γ", "distance_to_the_next_conduction_band_eV": 1.65, "hole_mass_mₑ": 1.9, "hole_masses_by_direction_mₑ": {"along a": 0.87, "along b": 2.4, "normal to the ab plane": 34}, "hole_mass_within_layers_mₑ": 1.3, "hole_density_of_states_mass_mₑ": 3.2, "effective_density_of_valence_states_at_300_K_per_cm3": 1.4e+20, "valence_top_at": "zone-boundary point k = (0, 0, 0.5)", "distance_to_the_next_valence_band_eV": 0.23}, "structure": {"cell": {"a": 4.665, "b": 3.801, "c": 6.24, "beta": 96.82}, "sites": [["Rb", "1a", 0, 0, 0], ["K", "1b", 0.4323, 0.5, 0.6129], ["N", "1a", 0.9373, 0, 0.5371], ["N", "1b", 0.496, 0.5, 0.0741], ["H", "2c", 0.5328, 0.2924, 0.1785], ["H", "2c", 0.9028, 0.2075, 0.4323]], "relaxed_in": "r²SCAN+rVV10", "starting_structure": "a calculated one from the Open Quantum Materials Database"}, "ground_state": {"method": "r²SCAN+rVV10", "program": "dft", "energy_above_hull_meV_per_atom": 6, "magnetic_order": "none"}, "run_times": {"this_property": ["r²SCAN+rVV10 single point with band energies (8 atoms, 80 k-points, bands at 140 k-points): 14 s on 4 vCPUs (Intel Xeon).", "r²SCAN+rVV10 single point with band energies, 4 runs (8 atoms, 80 k-points): from 5 s (bands at 320 k-points) to 10 s (bands at 292 k-points) on 16 vCPUs, summing to 29 s.", "BoltzTraP2, band interpolation and Boltzmann transport (8 atoms, 3 bands, 661 irreducible k-points): 9 s on 4 vCPUs (AMD EPYC).", "Together these used 9.3 vCPU-minutes."]}}